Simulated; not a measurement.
{"material": "amorphous SiO₂/largely crystalline HfO₂ with an oxide layer of Sc, at 10.9×10¹⁴ cations/cm²", "family": "thinner and thicker dipole layers between amorphous silica and largely crystalline hafnia", "design": {"dopant": "Sc", "codopant": null, "share": 50, "cations": 12}, "added_cations_1e14_per_cm2": {"Sc": 10.88}, "method": "Learned potentials made this structure. NEP89 quenched the two films, and PET-MAD relaxed them, and then, with every mass set to 25 u, melted the middle of the stack at 5000 K, held it at 3200 K for 4.5 ps, cooled it to 1400 K in 9 ps and then to 100 K, and relaxed it. r²SCAN at 500 eV (PAW, Γ point, dipole correction) then relaxed it for up to 12 steps, towards 0.12 eV/Å. Atoms tagged 0 stayed where the potentials put them, and those tagged 2 moved as one body. The undoped stacks' and crystalline oxides' values were calculated beforehand in the DFT code, with the same PAW files. A threshold shift is the vacuum step of a blank, which is the same stack with a layer of HfO₂, less this stack's. The blank's layer has as many cations as this one. What HSE06 adds to the blank is taken from a blank with eight. No cell was tested for whether bonds still join the silica to the hafnia.", "check_against_measurements": "At this dose the method failed its check. With La, Al and Y, mean shifts from the blank were 0.37 V off, where predicting no shift gives 0.29, though the three came out in the measured order. From the stack with no layer, which wasn't the check's zero, they were 0.20 V off. The measured values were interpolated or scaled from other doses, and the other elements and quantities are unchecked at this one. Measured with Sc alone, in other stacks: −0.05 V for a whole film of its oxide, with fixed charge taken out (Adachi et al., ECS Transactions 11(4), 157, 2007).", "limits": "There is no silicon channel, gate metal or fixed charge, and the layer was put at the interface by hand. The potentials have no explicit long-range electrostatics. PET-MAD's energies favour large dipoles more than r²SCAN's do, so it probably exaggerates differences between layers. The slab's free faces can set its gap. The melt's height is fixed by an assumed volume for each oxide, which the added thickness mostly repeats.", "note": "This is one small glass. Its step scatters from glass to glass by 0.6 to 1.2 V, depending on the layer, so only the mean of many is a prediction. A state's shares are as the DFT code divides it among the atoms, and another division would give other shares.", "zero_of_the_shifts": "The blank only adds HfO₂ to HfO₂, which should shift nothing, yet its vacuum step lies 0.41 ± 0.05 V from that of the stack with no layer, for an unknown cause. So the zero of these shifts is unsure by about that much, and those from the blank were mostly more negative than the measured ones. This layer's mean shift is negative from the blank and positive from the stack with no layer, so the calculation doesn't show which way it moves a threshold.", "threshold_shift_of_all_cells_V": {"mean": -0.152, "standard_error": 0.078, "cells": 127, "mean_from_the_stack_with_no_layer": 0.263}, "r2SCAN": {"vacuum_step_hafnia_less_silica_eV": -0.74, "slab_gap_eV": 3.624, "highest_filled_state_shares": {"O": 0.95, "Si": 0.0, "Hf": 0.05, "Sc": 0.0}, "lowest_empty_state_shares": {"O": 0.23, "Si": 0.01, "Hf": 0.03, "Sc": 0.73}, "threshold_shift_V": 0.04, "largest_force_left_eV_per_angstrom": 0.076, "dopants": {"Sc": {"effective_coordination_number": 5.02, "oxygen_bond_angstrom": 2.097, "share_of_its_oxygens_on_Si": 0.45, "share_of_its_oxygens_on_Hf": 0.58}}, "Si_O_Si_bridges": 39, "oxygens_on_one_Si": 18, "O_O_bonds": 0}, "structure_from_the_learned_potentials": {"cell_angstrom": [10.5, 10.5, 30.0], "elements": "O O O O O O Si Si O Si Si O Si Si O O O Si O O O O O Si O Si O O O O O O Si O O Si Si Si O Si O O O O Si O O O Si O O Si Si Si O Si O O O Si O Si O O O Si O O O Si O O O Hf O Hf O O Hf O O O O O Hf Hf O O O O O O Hf O Hf O O O O Hf O O O O O O Hf Hf Hf Hf O O Hf O O O Hf Hf O O O Hf O O O Hf Hf Hf O Hf O O O Hf Hf O O Hf O O O O O Hf O Sc O O O O Sc O Sc O O O O O Sc Sc Sc Sc Sc O O O O O Sc Sc Sc Sc O O", "tags": "010010110101110000001111100001100101110110010101000011100010001111111111211221122212122212112112111122211112121122222122212122222121121112112111111111111111111111111111111111", "positions_angstrom": [[6.141, 8.973, 7.433], [7.849, 3.374, 10.753], [9.391, 1.949, 9.192], [10.166, 5.298, 6.386], [0.836, 7.905, 10.114], [6.963, 2.756, 8.545], [8.337, 3.183, 9.245], [9.579, 2.589, 16.369], [1.742, 6.793, 5.614], [4.694, 8.748, 10.538], [8.683, 5.002, 6.993], [8.925, 0.433, 11.337], [8.675, 3.579, 12.09], [6.681, 1.54, 16.739], [5.403, 3.307, 6.587], [3.148, 7.397, 7.791], [1.824, 9.548, 8.116], [3.17, 6.574, 6.387], [3.683, 3.306, 8.565], [4.172, 9.455, 9.182], [3.772, 8.997, 11.867], [0.316, 1.244, 13.258], [9.135, 6.646, 11.042], [3.583, 3.27, 10.175], [4.519, 7.175, 10.228], [0.199, 6.823, 6.137], [8.494, 9.266, 6.709], [4.538, 7.1, 5.658], [6.724, 8.22, 5.137], [4.337, 2.139, 11.071], [5.315, 3.463, 13.26], [7.877, 6.436, 6.771], [0.592, 8.653, 8.703], [1.973, 3.2, 10.37], [10.077, 9.801, 9.186], [9.04, 0.409, 9.683], [0.241, 6.966, 11.293], [3.81, 8.385, 13.381], [7.638, 0.006, 8.947], [7.76, 6.312, 11.821], [3.646, 6.798, 13.414], [3.407, 5.007, 6.638], [8.854, 4.558, 8.566], [1.117, 5.632, 10.987], [5.357, 8.448, 6.076], [6.662, 5.862, 10.736], [4.016, 9.436, 6.418], [7.881, 2.491, 16.034], [8.147, 7.855, 5.927], [7.968, 3.675, 6.307], [6.979, 1.038, 6.599], [7.304, 10.127, 7.42], [4.711, 2.046, 12.668], [5.214, 5.768, 10.038], [8.382, 2.361, 13.11], [4.506, 4.257, 7.554], [0.11, 7.644, 7.539], [5.345, 5.358, 8.467], [7.257, 7.423, 12.869], [3.329, 9.028, 7.866], [9.567, 7.525, 5.159], [6.842, 2.643, 6.935], [5.618, 0.766, 13.07], [5.178, 9.912, 18.987], [3.355, 1.723, 13.547], [9.29, 0.948, 12.89], [4.237, 4.667, 10.749], [8.488, 10.357, 13.804], [6.183, 9.185, 10.934], [1.228, 4.122, 11.454], [0.305, 9.27, 15.624], [10.231, 3.611, 11.758], [10.313, 3.564, 24.861], [1.536, 2.604, 14.301], [9.988, 8.058, 20.594], [10.311, 10.254, 23.336], [5.062, 9.136, 23.048], [6.949, 5.152, 21.112], [5.171, 6.445, 20.749], [5.061, 6.414, 22.849], [5.062, 3.884, 23.039], [6.809, 3.565, 24.858], [3.546, 5.119, 21.208], [8.561, 9.139, 23.043], [5.081, 0.73, 20.523], [6.811, 5.003, 23.329], [10.314, 6.37, 24.801], [10.309, 1.121, 24.812], [6.456, 2.285, 20.594], [1.56, 9.134, 23.044], [8.798, 2.931, 19.884], [3.498, 6.834, 17.07], [1.56, 7.662, 24.432], [6.147, 2.227, 18.1], [3.127, 4.103, 19.571], [8.562, 3.889, 23.047], [1.398, 3.09, 20.31], [3.518, 10.212, 16.912], [7.147, 10.491, 16.786], [8.531, 6.362, 17.048], [5.069, 1.163, 22.851], [8.561, 6.416, 22.846], [3.308, 8.81, 24.863], [6.789, 10.354, 21.251], [3.66, 2.056, 19.508], [3.619, 3.956, 17.522], [6.998, 3.886, 19.395], [1.561, 2.415, 24.437], [8.647, 6.657, 20.793], [5.061, 7.663, 24.435], [1.501, 8.709, 18.176], [8.457, 10.42, 19.219], [10.313, 5.001, 23.329], [3.312, 6.367, 24.805], [1.566, 6.411, 22.847], [10.31, 8.811, 24.86], [3.311, 10.248, 23.334], [10.235, 9.351, 19.204], [6.81, 6.371, 24.804], [6.812, 8.812, 24.861], [8.562, 1.169, 22.852], [1.654, 1.146, 20.64], [1.563, 3.882, 23.043], [9.954, 3.559, 17.577], [3.312, 3.562, 24.86], [3.312, 5.0, 23.33], [8.56, 7.666, 24.431], [5.063, 2.417, 24.434], [3.314, 1.12, 24.804], [8.3, 1.17, 20.768], [1.557, 1.162, 22.854], [8.948, 8.327, 17.898], [3.268, 0.035, 21.18], [6.812, 10.254, 23.336], [10.38, 4.228, 19.475], [1.083, 0.537, 18.835], [3.962, 7.644, 19.846], [8.562, 2.416, 24.438], [5.411, 5.348, 15.131], [10.311, 0.277, 21.08], [6.816, 1.122, 24.812], [1.577, 5.147, 18.759], [5.133, 5.0, 19.263], [3.46, 8.533, 18.165], [10.28, 3.196, 15.064], [5.211, 5.566, 17.212], [2.335, 1.63, 15.923], [2.427, 4.408, 15.179], [7.05, 4.742, 17.527], [8.489, 7.965, 15.309], [6.735, 9.607, 12.716], [2.103, 3.957, 12.798], [7.004, 9.019, 18.548], [6.886, 7.577, 20.092], [6.494, 7.324, 17.034], [0.062, 6.287, 16.325], [10.076, 5.175, 21.205], [0.361, 7.423, 12.822], [6.63, 7.166, 14.865], [1.924, 5.481, 16.783], [3.776, 4.912, 13.792], [3.941, 1.98, 17.386], [6.925, 4.014, 14.662], [5.336, 8.78, 14.094], [8.867, 5.647, 19.007], [9.969, 1.024, 16.588], [2.853, 9.288, 14.296], [5.331, 1.7, 15.823], [4.048, 0.249, 14.852], [1.398, 10.487, 16.789], [8.896, 9.883, 15.826], [10.434, 7.565, 14.746], [7.954, 5.55, 15.249], [8.028, 4.917, 12.757]]}, "structure_after_r2SCAN": {"cell_angstrom": [10.5, 10.5, 30.0], "elements": "O O O O O O Si Si O Si Si O Si Si O O O Si O O O O O Si O Si O O O O O O Si O O Si Si Si O Si O O O O Si O O O Si O O Si Si Si O Si O O O Si O Si O O O Si O O O Si O O O Hf O Hf O O Hf O O O O O Hf Hf O O O O O O Hf O Hf O O O O Hf O O O O O O Hf Hf Hf Hf O O Hf O O O Hf Hf O O O Hf O O O Hf Hf Hf O Hf O O O Hf Hf O O Hf O O O O O Hf O Sc O O O O Sc O Sc O O O O O Sc Sc Sc Sc Sc O O O O O Sc Sc Sc Sc O O", "tags": "010010110101110000001111100001100101110110010101000011100010001111111111211221122212122212112112111122211112121122222122212122222121121112112111111111111111111111111111111111", "positions_angstrom": [[6.141, 8.973, 7.433], [7.846, 3.358, 10.752], [9.391, 1.949, 9.192], [10.166, 5.298, 6.386], [0.848, 7.895, 10.102], [6.963, 2.756, 8.545], [8.337, 3.181, 9.246], [9.535, 2.536, 16.338], [1.742, 6.793, 5.614], [4.706, 8.735, 10.528], [8.683, 5.002, 6.993], [8.927, 0.43, 11.329], [8.675, 3.56, 12.088], [6.657, 1.459, 16.695], [5.403, 3.307, 6.587], [3.148, 7.397, 7.791], [1.824, 9.548, 8.116], [3.17, 6.574, 6.387], [3.683, 3.306, 8.565], [4.172, 9.455, 9.182], [3.807, 8.984, 11.87], [0.302, 1.208, 13.26], [9.144, 6.648, 11.026], [3.581, 3.258, 10.175], [4.517, 7.164, 10.222], [0.199, 6.823, 6.137], [8.494, 9.266, 6.709], [4.538, 7.1, 5.658], [6.724, 8.22, 5.137], [4.314, 2.108, 11.061], [5.294, 3.398, 13.252], [7.877, 6.436, 6.771], [0.592, 8.653, 8.703], [1.97, 3.198, 10.358], [10.077, 9.801, 9.186], [9.042, 0.409, 9.681], [0.25, 6.957, 11.28], [3.825, 8.325, 13.365], [7.638, 0.006, 8.947], [7.773, 6.298, 11.803], [3.673, 6.739, 13.355], [3.407, 5.007, 6.638], [8.854, 4.558, 8.566], [1.112, 5.615, 10.988], [5.357, 8.448, 6.076], [6.671, 5.851, 10.72], [4.016, 9.436, 6.418], [7.846, 2.418, 15.985], [8.147, 7.855, 5.927], [7.968, 3.675, 6.307], [6.979, 1.038, 6.599], [7.304, 10.127, 7.42], [4.69, 1.986, 12.656], [5.214, 5.759, 10.04], [8.374, 2.341, 13.104], [4.506, 4.257, 7.554], [0.11, 7.644, 7.539], [5.345, 5.358, 8.467], [7.259, 7.396, 12.854], [3.329, 9.028, 7.866], [9.567, 7.525, 5.159], [6.842, 2.643, 6.935], [5.602, 0.712, 13.038], [5.144, 9.82, 18.965], [3.332, 1.661, 13.534], [9.277, 0.92, 12.887], [4.246, 4.65, 10.75], [8.472, 10.322, 13.792], [6.205, 9.158, 10.906], [1.223, 4.104, 11.449], [0.293, 9.227, 15.639], [10.228, 3.582, 11.752], [10.242, 3.451, 24.844], [1.529, 2.57, 14.298], [9.914, 7.962, 20.601], [10.24, 10.142, 23.319], [4.99, 9.023, 23.031], [6.889, 5.045, 21.096], [5.108, 6.338, 20.729], [4.99, 6.301, 22.832], [4.991, 3.772, 23.022], [6.738, 3.452, 24.842], [3.495, 5.0, 21.184], [8.49, 9.027, 23.026], [5.02, 0.622, 20.512], [6.74, 4.89, 23.312], [10.242, 6.258, 24.784], [10.238, 1.008, 24.796], [6.394, 2.178, 20.556], [1.489, 9.022, 23.027], [8.748, 2.831, 19.876], [3.486, 6.772, 17.064], [1.489, 7.549, 24.416], [6.12, 2.148, 18.057], [3.076, 4.002, 19.544], [8.491, 3.777, 23.03], [1.347, 2.988, 20.29], [3.474, 10.164, 16.918], [7.13, 10.418, 16.755], [8.549, 6.27, 17.023], [4.998, 1.051, 22.835], [8.49, 6.304, 22.829], [3.237, 8.698, 24.846], [6.728, 10.255, 21.232], [3.627, 1.964, 19.474], [3.587, 3.882, 17.501], [6.942, 3.781, 19.378], [1.49, 2.303, 24.42], [8.585, 6.549, 20.783], [4.989, 7.551, 24.419], [1.474, 8.638, 18.184], [8.407, 10.322, 19.207], [10.242, 4.888, 23.313], [3.241, 6.255, 24.788], [1.494, 6.299, 22.83], [10.238, 8.699, 24.843], [3.24, 10.136, 23.318], [10.183, 9.241, 19.207], [6.739, 6.258, 24.787], [6.74, 8.7, 24.844], [8.491, 1.056, 22.835], [1.583, 1.05, 20.636], [1.492, 3.77, 23.026], [9.849, 3.514, 17.556], [3.241, 3.449, 24.843], [3.241, 4.888, 23.313], [8.489, 7.554, 24.414], [4.992, 2.304, 24.417], [3.243, 1.007, 24.787], [8.242, 1.069, 20.754], [1.486, 1.05, 22.838], [8.931, 8.252, 17.869], [3.2, -0.061, 21.155], [6.74, 10.142, 23.32], [10.327, 4.132, 19.467], [0.999, 0.458, 18.836], [3.922, 7.559, 19.829], [8.49, 2.304, 24.421], [5.411, 5.293, 15.102], [10.247, 0.17, 21.073], [6.744, 1.009, 24.795], [1.529, 5.042, 18.737], [5.087, 4.91, 19.238], [3.423, 8.461, 18.155], [10.268, 3.16, 15.056], [5.204, 5.497, 17.193], [2.318, 1.578, 15.911], [2.434, 4.356, 15.166], [7.015, 4.655, 17.512], [8.519, 7.88, 15.279], [6.723, 9.564, 12.706], [2.093, 3.921, 12.791], [6.976, 8.922, 18.542], [6.834, 7.463, 20.054], [6.512, 7.238, 16.992], [0.068, 6.229, 16.303], [10.007, 5.067, 21.191], [0.381, 7.419, 12.803], [6.643, 7.1, 14.855], [1.92, 5.413, 16.783], [3.785, 4.86, 13.782], [3.934, 1.908, 17.37], [6.906, 3.943, 14.646], [5.333, 8.721, 14.091], [8.847, 5.575, 18.987], [9.936, 0.979, 16.558], [2.84, 9.188, 14.29], [5.307, 1.617, 15.784], [3.986, 0.185, 14.853], [1.354, 10.45, 16.814], [8.878, 9.807, 15.812], [10.469, 7.528, 14.738], [7.946, 5.458, 15.242], [8.04, 4.908, 12.737]]}, "run_times": ["melt and quench of 2 cells with the learned potential PET-MAD, 64 runs (174 atoms): 2,165 to 7,647 s each on 4 vCPUs (AMD EPYC, Intel Xeon).", "r²SCAN relaxation, 128 runs (174 atoms): 92 to 1,336 s each on 16 vCPUs (AMD EPYC, Intel Xeon).", "HSE06 single point, 4 runs (174 atoms): 486 to 856 s each on 16 vCPUs (AMD EPYC, Intel Xeon)."]}